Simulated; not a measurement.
{"formula": "Zr2TiNi2", "space_group": "Immm", "property": "Bader charges", "method": {"name": "r²SCAN, with Bader's analysis of the density", "program": "our DFT code", "known_error": "In our tests on over 100 crystals, our DFT code's and VASP's mean charges of an element differed by 0.01 e in the median, and by about 0.3 e at most, in perchlorates, where our DFT code's match a calculation with all the electrons."}, "notes": ["A Bader charge is not an oxidation state: in a salt it's usually smaller, and in an alloy it also counts how the atoms share the space.", "Our own script averages the atoms' charges, and gives any maximum of the density on a bond between two like atoms of a non-metal or metalloid to those atoms.", "Electrons between the atoms, as in an electride, count as an atom's unless the density has a maximum there."], "structure": {"cell": {"a": 3.823, "b": 5.235, "c": 8.386}, "sites": [["Zr", "4i", 0, 0, 0.2983], ["Ti", "2b", 0, 0.5, 0.5], ["Ni", "4g", 0, 0.2729, 0]], "relaxed_in": "r²SCAN", "starting_structure": "a calculated one from the Alexandria database"}, "values": {"mean_charges_e": {"Zr": 1.25, "Ti": 0.78, "Ni": -1.64}, "mean_basin_volumes_Å3": {"Zr": 16.3, "Ti": 13.3, "Ni": 19.0}}, "ground_state": {"method": "r²SCAN", "program": "our DFT code", "energy_above_hull_meV_per_atom": 63, "magnetic_order": "none"}, "run_times": {"this_property": ["Our DFT code, r²SCAN single point with Bader charges (5 atoms, 1,080 k-points): 35 s on 4 vCPUs (Intel Xeon)."]}}